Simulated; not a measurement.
{"formula": "PbY2Br2", "space_group": "R-3m", "property": "refractive index and optical absorption", "method": {"name": "r²SCAN+rVV10 by independent particles, moved to HSE06's gap, without excitons, local fields, phonons or spin–orbit coupling", "program": "dft", "known_error": "In our test on PbTe, whose gap spin–orbit coupling nearly closes, this method falsely made it a solar cell of 28% efficiency."}, "notes": ["Local fields would lower the index and the absorption most for light polarised perpendicular to its layers. In our tests on four layered semiconductors, that index less the one within the layers was 0.2 to 0.6 too high, so a large birefringence may be half the real one, and a small one many times too small or of the wrong sign. If p, d or f levels of Pb form a band edge, spin–orbit coupling mixes them, which can shrink the spread between polarisations.", "The onsets share the error of HSE06's gap. In our tests on ten halides of Tl or Pb, HSE06 without spin–orbit coupling missed the measured gap by 0.3 eV on average, either way.", "In our tests on five halides of Tl or Pb, HSE06's gap with the coupling was 0.4 to 1.0 eV narrower than the measured one.", "Coordinates of k are in the reciprocal axes of the conventional cell.", "The remaining notes are on the crystal's structure and ground state.", "Without spin–orbit coupling, the gap in r²SCAN+rVV10 of a compound of Pb, Bi or Po can be far wider than the real one, as it is in PbTe and Bi₂Te₃.", "With spin–orbit coupling a gap in r²SCAN+rVV10 is usually too narrow, so it needn't be nearer the real one than the gap without."], "caution": "Some of these results are doubtful; see the notes after them.", "values": {"refractive_index_at_long_wavelengths": 3.45, "electronic_permittivity": 12.1, "refractive_index_at_589_nm": 2.21, "refractive_index_at_589_nm_by_polarisation": {"across c": 1.54, "along c": 3.54}, "birefringence_at_long_wavelengths": 0.924, "birefringence_at_589_nm": 2.005, "abbe_number": null, "onset_of_direct_absorption_at_1_per_μm_eV": 0.97, "onset_above_band_gap_eV": 0.67, "onset_of_direct_absorption_at_10_per_μm_eV": 1.01, "direct_absorption_at_589_nm_per_μm": 19, "efficiency_of_an_ideal_solar_cell_0.5_μm_thick_by_direct_absorption_percent": 3.5}, "structure": {"cell": {"a": 4.289, "c": 29.513}, "sites": [["Pb", "3a", 0, 0, 0], ["Y", "6c", 0, 0, 0.3925], ["Br", "6c", 0, 0, 0.2179]], "relaxed_in": "r²SCAN+rVV10", "starting_structure": "a calculated one from the Alexandria database"}, "ground_state": {"method": "r²SCAN+rVV10", "program": "dft", "energy_above_hull_meV_per_atom": 22, "magnetic_order": "none"}, "notes_on_the_results": {"notes": ["Spin–orbit coupling takes much of HSE06's gap, so this spectrum, which lacks it, may be far from the real one.", "Every transition is moved up by 0.23 eV, which makes the least direct gap 0.97 eV, as in HSE06. The band gap in HSE06 is 0.30 eV, and without phonons nothing is absorbed between the two.", "The transition across r²SCAN+rVV10's least direct gap, at the zone-boundary point k = (0, 0.5, 1), is allowed: its Kane energy 2|p|²/m is 1.56 eV, as a mean over polarisations (2.3 across c and 0.00 along c).", "Some polarisation reaches 1 per μm at 0.97 eV, and at 1.63 eV all of them do, a spread of 0.66 eV. By axis, it is first reached at 0.97 eV across c and 1.63 eV along c.", "Up to 8 eV, the mean ε₂, smoothed by 0.1 eV, has 5 peaks, of which the lowest in energy and the most prominent are 16 at 1.2 eV, 6.6 at 3.0 eV, 7.8 at 4.7 eV and 6.8 at 5.9 eV.", "Light of 589 nm lies above the direct gap, so the index there is the real part of a complex one, which we haven't tested and which can change fast with the wavelength. The mean index rises by 0.3958 from 656 to 486 nm, for an Abbe number of 3.1, which doesn't count, since the crystal absorbs at or near those wavelengths.", "The mean indices, the absorption, its onsets and the efficiency are from n and k averaged over the three principal polarisations, whose permittivities are the eigenvalues of the complex tensor. The electronic permittivity is the mean of those eigenvalues in the static limit, and so needn't be the mean index squared. At 589 nm the three polarisations have indices of 1.54, 1.54 and 3.54, and coefficients 4πk/λ of 22, 22 and 14 per μm. Where the polarisations differ much, a real film or powder can be far from their mean, depending on its grains' size and orientation.", "Sunlight (AM1.5G) offers 68.9 mA/cm² above the band gap of 0.30 eV, of which a film 500 nm thick on a mirror, with no reflection at its front, absorbs 49.9 by direct transitions. With only the radiative loss of a perfect absorber with that gap, a film's efficiency would be 3.5%. With so indirect a gap a real film also absorbs with a phonon's help, as silicon does, and could be far more efficient.", "Spin–orbit coupling, which is left out, leaves little or no band gap, and may move the onsets too. A solar cell's efficiency could be far from this one.", "The remaining notes are on the crystal's structure and ground state.", "Spin–orbit coupling takes the ground state's density of states at the Fermi level from 0.00 to 0.09 per eV per atom. The states at the Fermi level with the coupling are only rough, and may be far too few, since their tetrahedra aren't corrected for the bands' curvature."]}, "run_times": {"this_property": ["HSE06 single point with band energies, 2 runs (5 atoms, 100 k-points): 12 s (bands at 2 k-points) and 18 s (bands at 6 k-points) on 16 vCPUs.", "r²SCAN+rVV10 single point with independent-particle optics (5 atoms, 256 k-points, 63 bands, k·p interpolation between the k-points): 39 s on 4 vCPUs (Intel Xeon).", "r²SCAN+rVV10 single point with independent-particle optics (5 atoms, 256 k-points, 1 k-point for the optics, 19 empty bands): 22 s on 4 vCPUs (Intel Xeon).", "Together these used 12 vCPU-minutes."]}}